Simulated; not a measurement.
{"series": "GaSe-type AlS on one layer, antiparallel, on a common lattice", "what_changes": "the lower layer", "about": "These values are gathered from the members' own records, and the series may have further members that aren't given here. A pair of members is compared in the methods that have both. The methods disagree on it if two put it in opposite orders, each by more than any stated margin, and it's otherwise too close to tell if one is within that margin. Signs are counted likewise. A percentage is null where the mean size is within the margin. Agreement between methods doesn't show that they're right.", "quantities": [{"quantity": "the size of the change in the potential's step between the two hollow stackings, in mV", "methods_and_checks": ["Plane-wave PAW DFT in VASP, for free-standing layers with static nuclei, each in its method's own structure. Any values in HSE06 or the RPA are instead single points on the r²SCAN+rVV10 structures. Each layer's type of structure is assumed, and it may never have been made in that form. r²SCAN+rVV10's steps are 10% off measured ones in bilayers and 20% in thicker stacks, for BN and dichalcogenides. It puts MoS₂'s above those of WS₂, MoSe₂ and WSe₂, where the one study of all four puts it lowest. Barriers, binding energies and gaps weren't checked against measurements, and the one wall's width that was is 51% too large. "], "members": [{"member": "GaS", "r²SCAN+rVV10": 21.4, "LDA": 33.0, "HSE06-D3(BJ)": 19.3}, {"member": "H-MoTe₂", "r²SCAN+rVV10": 40.3, "LDA": 48.7, "HSE06-D3(BJ)": 38.8}, {"member": "HfS₂", "r²SCAN+rVV10": 28.9, "LDA": 72.6, "HSE06-D3(BJ)": 15.3}, {"member": "PtS₂", "r²SCAN+rVV10": 70.8, "LDA": 123.9, "HSE06-D3(BJ)": 58.4}], "agreement": {"margin": 1.0, "all methods": {"on_each_member's_sign": {"agree": 4, "disagree": 0}, "on_each_pair's_order": {"agree": 4, "disagree": 2}}, "LDA against r²SCAN+rVV10": {"on_each_member's_sign": {"agree": 4, "disagree": 0}, "on_each_pair's_order": {"agree": 5, "disagree": 1}, "mean_difference": 29.2, "mean_absolute_difference_as_percent_of_the_mean_size": 72.4, "mean_absolute_difference_in_changes_between_members_as_percent_of_their_mean_size": 104.1}, "HSE06-D3(BJ) against r²SCAN+rVV10": {"on_each_member's_sign": {"agree": 4, "disagree": 0}, "on_each_pair's_order": {"agree": 5, "disagree": 1}, "mean_difference": -7.4, "mean_absolute_difference_as_percent_of_the_mean_size": 18.3, "mean_absolute_difference_in_changes_between_members_as_percent_of_their_mean_size": 29.2}}}, {"quantity": "the barrier to sliding out of the lower hollow, in meV per cell"}, {"quantity": "the binding energy, in meV/Å²"}, {"quantity": "the spacing in the lower hollow, in Å", "methods_and_checks": ["Plane-wave PAW DFT in VASP, for free-standing layers with static nuclei, each in its method's own structure. Any values in HSE06 or the RPA are instead single points on the r²SCAN+rVV10 structures. Each layer's type of structure is assumed, and it may never have been made in that form. r²SCAN+rVV10's steps are 10% off measured ones in bilayers and 20% in thicker stacks, for BN and dichalcogenides. It puts MoS₂'s above those of WS₂, MoSe₂ and WSe₂, where the one study of all four puts it lowest. Barriers, binding energies and gaps weren't checked against measurements, and the one wall's width that was is 51% too large. "], "members": [{"member": "GaS", "r²SCAN+rVV10": 3.243, "LDA": 3.076}, {"member": "GaSe-type AlS", "r²SCAN+rVV10": 3.275, "LDA": 3.104}, {"member": "H-MoTe₂", "r²SCAN+rVV10": 3.455, "LDA": 3.239}, {"member": "HfS₂", "r²SCAN+rVV10": 3.136, "LDA": 2.921}, {"member": "PtS₂", "r²SCAN+rVV10": 3.112, "LDA": 2.857}], "agreement": {"margin": 0.005, "all methods": {"on_each_member's_sign": {"agree": 5, "disagree": 0}, "on_each_pair's_order": {"agree": 10, "disagree": 0}}, "LDA against r²SCAN+rVV10": {"on_each_member's_sign": {"agree": 5, "disagree": 0}, "on_each_pair's_order": {"agree": 10, "disagree": 0}, "mean_difference": -0.205, "mean_absolute_difference_as_percent_of_the_mean_size": 6.3, "mean_absolute_difference_in_changes_between_members_as_percent_of_their_mean_size": 26.8}}}, {"quantity": "the gap in the hollow that is lower in r²SCAN+rVV10, in eV", "methods_and_checks": ["Plane-wave PAW DFT in VASP, for free-standing layers with static nuclei, each in its method's own structure. Any values in HSE06 or the RPA are instead single points on the r²SCAN+rVV10 structures. Each layer's type of structure is assumed, and it may never have been made in that form. r²SCAN+rVV10's steps are 10% off measured ones in bilayers and 20% in thicker stacks, for BN and dichalcogenides. It puts MoS₂'s above those of WS₂, MoSe₂ and WSe₂, where the one study of all four puts it lowest. Barriers, binding energies and gaps weren't checked against measurements, and the one wall's width that was is 51% too large. "], "members": [{"member": "GaS", "r²SCAN+rVV10": 2.146, "LDA": 1.709, "HSE06": 2.588}, {"member": "GaSe-type AlS", "r²SCAN+rVV10": 2.08, "LDA": 1.673, "HSE06": 2.526}, {"member": "H-MoTe₂", "r²SCAN+rVV10": 0.987, "LDA": 0.716, "HSE06": 1.237}, {"member": "HfS₂", "r²SCAN+rVV10": 1.161, "LDA": 0.838, "HSE06": 1.648}, {"member": "PtS₂", "r²SCAN+rVV10": 1.713, "LDA": 1.464, "HSE06": 2.292}], "agreement": {"margin": 0.02, "all methods": {"on_each_member's_sign": {"agree": 5, "disagree": 0}, "on_each_pair's_order": {"agree": 10, "disagree": 0}}, "LDA against r²SCAN+rVV10": {"on_each_member's_sign": {"agree": 5, "disagree": 0}, "on_each_pair's_order": {"agree": 10, "disagree": 0}, "mean_difference": -0.337, "mean_absolute_difference_as_percent_of_the_mean_size": 20.9, "mean_absolute_difference_in_changes_between_members_as_percent_of_their_mean_size": 15.8}, "HSE06 against r²SCAN+rVV10": {"on_each_member's_sign": {"agree": 5, "disagree": 0}, "on_each_pair's_order": {"agree": 10, "disagree": 0}, "mean_difference": 0.441, "mean_absolute_difference_as_percent_of_the_mean_size": 27.3, "mean_absolute_difference_in_changes_between_members_as_percent_of_their_mean_size": 21.7}}}]}